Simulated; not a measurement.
{"formula": "Mg3MnO4", "space_group": "Pmmm", "property": "Bader charges", "method": {"name": "r²SCAN+U (U = 1.7 eV on Mn), with Bader's analysis of the density", "program": "our DFT code", "known_error": "In our tests on over 100 crystals, our DFT code's and VASP's mean charges of an element differed by 0.01 e in the median, and by about 0.3 e at most, in perchlorates, where our DFT code's match a calculation with all the electrons."}, "notes": ["Sites are numbered by element in the order of the structure's list, and are given only where an element's atoms differ by 0.05 e or more.", "A Bader charge is not an oxidation state: in a salt it's usually smaller, and in an alloy it also counts how the atoms share the space.", "Our own script averages the atoms' charges, and gives any maximum of the density on a bond between two like atoms of a non-metal or metalloid to those atoms.", "The remaining notes are on the crystal's structure and ground state.", "In our tests on oxides of divalent Mn or Ni, the gap in r²SCAN with a U was mostly too narrow, by up to 1.8 eV.", "r²SCAN+U can choose the wrong magnetic order, or give one to a crystal that really has none."], "structure": {"cell": {"a": 3.011, "b": 4.275, "c": 6.062}, "sites": [["Mg", "1a", 0, 0, 0], ["Mg", "2t", 0.5, 0.5, 0.2457], ["Mn", "1c", 0, 0, 0.5], ["O", "1e", 0, 0.5, 0], ["O", "1g", 0, 0.5, 0.5], ["O", "2s", 0.5, 0, 0.2368]], "relaxed_in": "r²SCAN+U (U = 1.7 eV on Mn)", "starting_structure": "a calculated one from the Open Quantum Materials Database"}, "values": {"mean_charges_e": {"Mg": 1.75, "Mn": 1.47, "O": -1.68}, "charges_of_unlike_sites_e": {"O1": -1.74, "O2": -1.65, "O3": -1.66}, "mean_basin_volumes_Å3": {"Mg": 4.6, "Mn": 9.1, "O": 13.8}}, "ground_state": {"method": "r²SCAN+U", "program": "our DFT code", "energy_above_hull_meV_per_atom": 21, "magnetic_order": "antiferromagnetic"}, "run_times": {"this_property": ["Our DFT code, r²SCAN+U single point with Bader charges (16 atoms, 245 k-points, spin-polarised): 7 s on 16 vCPUs (AMD EPYC)."]}}